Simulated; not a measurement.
{"formula": "Al2CS", "space_group": "I-42d", "property": "point defect", "of": {"defect": "interstitial C"}, "method": {"name": "r²SCAN supercell at one k-point, searched from several starting structures in PBEsol, corrected for its size, and set against HSE06's band edges", "program": "VASP 6.6.1, with our DFT code for the band edges and the permittivity, and pydefect 0.10.1 for the correction", "known_error": "This sort of defect wasn't checked systematically, but donors' levels deeper than 0.1 eV were 0.4 eV from measured ones on average, and anion vacancies' 0.6 eV; formation energies were 0.5 eV off for Schottky and Frenkel pairs, nearly all in halides, and a like calculation of neutral oxygen vacancies was 0.8 eV off."}, "notes": ["Charges from +4 to −2 were calculated, in a supercell of 64 atoms whose images lie 10.0 Å apart. There, at one mean-value k-point, away from Γ, VASP relaxed 40 defect structures with PBEsol, and then, with r²SCAN, the best at each charge that the defect held. A relaxation stops, often at its first step in the second functional, once it is predicted to gain under 4 meV more in the first or 8 meV in the second, and that gain is counted. One that runs out of steps may have up to 50 meV left. The size correction (after Kumagai and Oba) uses a static permittivity of 8.9 to 10.4 by axis.", "Aligned by the mean electrostatic potential, HSE06's valence-band top lies 0.47 eV below r²SCAN's, and its conduction-band bottom 0.01 eV below r²SCAN's, whose gap is 2.07 eV with the supercell's settings. Unless it is said below, a deep level stays put while those edges move, so its depth changes by that edge's shift.", "The remaining notes are on the crystal's structure and ground state.", "The gap in r²SCAN is typically 20 to 30% too narrow, by our tests."], "caution": "Some of these results are doubtful; see the notes after them.", "values": {"host_band_gap_eV": 2.52, "stable_charges": [2, 1, 0], "further_charges_may_be_stable": true, "transition_levels": [{"charges": "+2/+1", "above_valence_band_eV": 1.34, "below_conduction_band_eV": 1.19, "kind": "electron localised at the defect"}, {"charges": "+1/0", "above_valence_band_eV": null, "below_conduction_band_eV": null}], "formation_energy_with_fermi_level_at_valence_band_top_eV": {"+4": 1.16, "+2": 0.22, "+1": 1.56, "0": null}, "formation_energy_with_fermi_level_in_mid_gap_eV": 2.75, "growth_for_these_energies": {"favours_the_defect": "most", "chemical_potentials_from_elements_at_0_K_eV": {"C": 0.0}, "in_equilibrium_with": ["elemental C"]}, "opposite_growth": {"chemical_potentials_from_elements_at_0_K_eV": {"C": -0.64}, "in_equilibrium_with": ["elemental Al", "solid Al₄CS₄ from our own calculations"], "adds_to_formation_energy_eV": 0.64}, "unpaired_electrons": {"+2": 0, "+1": 1}, "capture_of_a_carrier": {"charge_before": 1, "captures": "hole", "zero_phonon_line_eV": 1.34, "relaxation_energy_eV": 0.57, "mean_phonon_energy_meV": 118, "huang_rhys_factor": 4.8, "classical_barrier_to_nonradiative_capture_eV": 0.26, "emission_peak_if_radiative_eV": 0.77, "emission_width_at_300_K_eV": 0.62}}, "structure": {"cell": {"a": 5.015, "c": 9.68}, "sites": [["Al", "8d", 0.1762, 0.25, 0.125], ["C", "4a", 0, 0, 0], ["S", "4b", 0, 0, 0.5]], "relaxed_in": "r²SCAN", "starting_structure": "a calculated one from the Open Quantum Materials Database"}, "ground_state": {"method": "r²SCAN", "program": "our DFT code", "energy_above_hull_meV_per_atom": 0, "magnetic_order": "none"}, "notes_on_the_results": {"notes": ["At the level (+2/+1) the electron is localised on and around one C (one with 2 Al neighbours). Its energy is taken from the orbital that it fills, in the distorted cell with that orbital empty, since r²SCAN would spread it out, and moves with the conduction-band bottom from r²SCAN to HSE06. The level (+1/0) isn't given: a further electron may well be held like the one before it, but this method can't show how deeply. It isn't known whether the defect can turn negative.", "At a charge of +2, it has 1 C at 1.27 Å. At a charge of +1 the defect has the localised electron. 32% of its orbital is on one C, with 32% on another C nearby. The first C's 2 bonds to Al, of 2.00 to 2.04 Å, shorten by between 0.06 and 0.09 Å.", "At a charge of 0 it or the atoms near it can rearrange, but the best such structure that was found misses being stable by 0.11 eV where it comes nearest: it has 1 C at 1.34 Å, and one C atom has moved 0.7 Å away from it.", "At a charge of +1 the defect can capture a hole from the valence-band top, which frees 1.34 eV. The atoms then move, by 1.5 amu^½ Å in mass-weighted distance, and give 0.57 eV to phonons, so the emission peaks at 0.77 eV. Of that relaxation, 0.12 eV is the correction for the cell's size, mostly for the ions' polarisation beyond it. The motion and its forces are only those within the cell. By the forces that set off that motion, the phonons' mean energy is 118 meV, and so the Huang–Rhys factor is 4.8. That makes the band 0.61 eV wide at half its height in the cold, and 0.62 eV at 300 K. The two states' parabolas cross 0.26 eV up, which is the classical barrier to capture without light. Any error in HSE06's gap passes into these energies. Stiff modes rule the phonons' mean energy, so the Huang–Rhys factor is a lower bound. In our tests in GaN, this method's emission peaks were 0.15 to 0.9 eV too low.", "These further numbers aren't settled. By r²SCAN's own states, at +4, +3, +2, +1, 0, −1 and −2, without the trapped one, (+1/0) lies 0.36 eV below the conduction-band bottom.", "These numbers aren't settled, and are only for information. With the Fermi level at the valence-band top, the formation energy came out at 4.04 eV or less at a charge of 0. A bound isn't a run's energy, but that of the next charge with a weakly bound carrier added.", "With the Fermi level at the valence-band top, the formation energy is 1.84 eV at a charge of +3, 6.97 eV at −1 and 10.10 eV at −2. By these runs those charges are never stable, and in a larger cell the defect may not keep them.", "The size correction reaches 3.5 eV, so the energy at a charge of +4 is less sure. Only its likeliest places were calculated, so a lower one may have been missed. Only the nearest neighbours are listed, so longer bonds may be left out. HSE06 often makes so wide a gap too narrow, by a few tenths of an eV or, in the widest, by over 2 eV, so levels may lie further from one edge or both than is given, and one just inside the true gap may be missed. The edges' error also passes into the formation energies of charged states, and of those with a shallow or localised carrier."]}, "run_times": {"this_property": ["Our DFT code, r²SCAN single point (8 atoms, 75 k-points): 3 s on 4 vCPUs (AMD EPYC 9R45).", "Our DFT code, HSE06 single point with band energies (8 atoms, 75 k-points, bands at 2 k-points): 16 s on 16 vCPUs (Intel Xeon).", "Our DFT code, r²SCAN single point with band energies (8 atoms, 147 k-points, bands at 4 k-points): 3 s on 4 vCPUs (AMD EPYC 9R45).", "Our DFT code, r²SCAN DFPT Γ-point phonons, permittivity and Born charges with their ground state (8 atoms, 128 k-points, further k-points of its own for the field's response): 12 s on 16 vCPUs (Intel Xeon).", "pydefect, finite-size charge corrections, 42 runs: 2 to 4 s each on 4 vCPUs, summing to 96 s.", "Its runs, timed or not, include those on the perfect crystal, and any on an element, but not those behind its hull of competing phases."]}}